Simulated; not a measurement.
{"fragment": "H2O", "formula": "H2O", "covered_by": "O*, 18 in the cell, or 14.5 a nm²", "face": "tetragonal MoSi₂(112)", "about": "Part of a network of reactions for the thermal atomic layer deposition of MoSi2 on itself. The slab was cut from the crystal at rev-vdW-DF2's lattice (a = 3.215, c = 7.867 Å), and is 8.3 Å thick, with its lowest 57% of atoms held and Si outermost. In rev-vdW-DF2 it had the lowest surface energy of 19 endings of 9 low-index faces that aren't polar, each in its smallest cell, at chemical potentials midway between those of the film's equilibria with its two neighbouring solids. In rev-vdW-DF2's tests of this slab with Cl, CO and an adatom, a finer k-mesh than the energies' moved an energy of adsorption by up to 0.02 eV (1.8%), a wider cell (where the site was the same) by 0.03 eV (2.3%), and more held layers by 0.09 eV (7.4%), where the percentages are of those energies' mean size. Its outer atoms shift off their symmetric places, in patterns that lie within 0.02 eV a cell of one another. The film is taken to be this form of the crystal, though it may grow in another, or be amorphous.", "method": "Plane-wave PAW DFT in our DFT code. rev-vdW-DF2 made the structures and vibrations, from starts that learned potentials proposed, and r²SCAN+rVV10, optB88-vdW and RPBE are single points on those structures. optB88-vdW is close kin to rev-vdW-DF2, so their agreement shows little. RPBE has no dispersion, so it binds large fragments too weakly, to the slab and to each other. A star marks what is adsorbed. Energies are electronic, with no zero-point energy unless they say so. PET-MAD ran with D3 dispersion. The slab is Mo24Si60, with its lowest 48 atoms held, in a cell of 1.24 nm² by 25 Å, with a dipole correction. Its k-mesh is 2×2 shifted for structures and 3×3 for energies, which are extrapolated from a Gaussian smearing of 0.2 eV. Each energy had a search for lower electronic states. rev-vdW-DF2's also tested for a magnet, and the other methods have spin only where it found one. In a bond or a structure the slab's atoms are marked (s) and the layer's (l), and z is from the slab's highest atom under the layer alone. Atoms count as bonded within 1.22 times the sum of their covalent radii plus 0.1 Å, and hollows of different stacking aren't told apart. Wavenumbers are with the slab held still, so by the reduced mass the stretch of a bond to one of its atoms is too low, by up to about half where that atom is much the lighter. The layer is held still too, so the stretch of a heavy atom's bond to one of its light atoms can be several times too low. The layer's copies are spectators, and whatever the equation names is added to them. Every structure has that same count, which stay whole on the slab but are arranged anew, and its energy is taken against the layer alone, as its own search arranged it, which needn't be the lowest way. What is added can squeeze the spectators into the rest of a small cell, which can cost more than on a wide face at this coverage. Only a metal atom that is added, bare or in a complex, may bond to spectators, and not if one of its ligands is their like. Any other bond to one counts as another species, and so as another step. Whether such a layer would form, or last at a process's temperature, isn't tested here.", "the_layer_alone_in_rev-vdW-DF2": {"copies_by_their_bonds": {"O to 2 Si": 11, "O to 1 Mo and 2 Si": 6, "O to 1 Mo and 1 Si": 1}, "it_rebuilds_the_face": "It moves atoms of the slab by up to about 1.6 Å."}, "known_errors": ["Against 9 binding energies of H, O and small molecules on Ru, Rh and Ir, derived from measurements, the mean absolute error was 0.33 eV (29% of the mean size) in rev-vdW-DF2, 0.49 (43%) in r²SCAN+rVV10, 0.33 (29%) in optB88-vdW and 0.29 (25%) in RPBE. In rev-vdW-DF2, all of them were too strong. RPBE's error is mostly that of NH₃ and two alkanes, which it binds too weakly or not at all. In rev-vdW-DF2, 7 differences between them of over 0.2 eV (0.61 on average) were 25% off, and 100% had the right sign. So rev-vdW-DF2 missed our pass mark (0.2 eV and 25%, with differences under 50% off and 85% right in sign). Trends between faces are barely tested. No measured case had a halogen, a precursor or a large ligand, or was on Mo or a compound.", "That check is of clean faces. Among spectators only two values were checked, water's binding among O on Ru and CO's barrier to burning among O on Rh (with 0.44 of a layer, against the measured 0.5), and the mean absolute error was 0.18 eV (20% of the mean size) in rev-vdW-DF2, 0.33 (37%) in r²SCAN+rVV10, 0.18 (21%) in optB88-vdW and 0.27 (30%) in RPBE. These are too few for a pass.", "A lower arrangement may exist. A fragment that is no step's reactant has seldom had such a start.", "Of 161 random states and tops on covered faces, a search twice as long from another seed found one lower by over 0.1 eV for 29 (18%), by 1.12 eV at most, and only a higher one for 25. It found one for 1 of the 2 that had none.", "In 14 random cases with no spin in the narrower cells, VASP's r²SCAN+rVV10 gave the saddles' heights over their two ends within 0.008 eV of this program's on average (1.0% of their mean size), and 0.04 eV at worst."], "search": "The learned potential PET-MAD relaxed 56 starts, and then 48 changes to the lowest. Some were set aside, as it bonded to a spectator (11 starts); one of the slab's atoms left its site (5 starts); it broke up (1 start). Another learned potential relaxed the lowest again. DFT relaxed 5 of the proposed structures.", "reaction": "H2O(g) → H2O*", "its_energy_eV": {"covered": {"rev-vdW-DF2": -1.28, "r²SCAN+rVV10": -1.42, "optB88-vdW": -1.32, "RPBE": -0.66, "range": "0.76 eV, 65% of their mean size (0.14 eV without RPBE)", "signs": "agree"}, "clean": {"rev-vdW-DF2": -0.44, "r²SCAN+rVV10": -0.56, "optB88-vdW": -0.42, "RPBE": -0.13}}, "rise_from_the_clean_face_eV": {"rev-vdW-DF2": -0.85, "r²SCAN+rVV10": -0.86, "optB88-vdW": -0.9, "RPBE": -0.52, "range": "0.38 eV, 49% of their mean size (0.05 eV without RPBE)", "signs": "agree"}, "in_rev-vdW-DF2": {"bonded": "O to 1 Si", "bonded_on_the_clean_face": "O to 1 Si", "bonds_to_the_slab_Å": {"O1–Si(s)": [1.86]}, "own_bonds_Å": {"O1–H2": 1.0, "O1–H3": 1.04}, "bader_charge_e": -0.04, "bader_charges_e": {"O1": -1.29, "H2": 0.62, "H3": 0.64}, "work_function_eV": {"the_layer_alone": 6.2, "with_it": 6.0}, "to_the_nearest_spectators_Å": ["H3–O(l) 1.56", "H2–O(l) 1.78", "O1–O(l) 2.48"], "structure_Å": "O1 0.00 0.00 0.88; H2 -0.28 -0.95 1.05; H3 -0.89 0.41 0.53; Si(s) 1.27 0.23 -0.46; O(l) -2.16 0.78 -0.29; O(l) -0.93 -2.47 0.39; O(l) 0.44 1.64 -0.92"}, "notes_on_the_results": {"doubts": ["H2O*, with the layer, moves an atom of the slab by about 1.65 Å, so it doesn't simply lie on the face as that was cut."]}, "run_times": ["a search for a fragment's layers with the learned potential PET-MAD (105 atoms): 2,355 s on 16 vCPUs (AMD EPYC).", "anneals by molecular dynamics, and relaxations with a learned potential, and not DFT (102 atoms): 101 s on one shared H100.", "relaxations with a learned potential, and not DFT, 2 runs (102 to 105 atoms): 1 to 2 s each on one shared H100.", "rev-vdW-DF2 relaxation of a slab in our DFT code, 9 runs (102 to 105 atoms): 59 to 249 s each on 16 vCPUs (AMD EPYC, Intel Xeon).", "rev-vdW-DF2 single point on a slab in our DFT code, with a search for lower electronic states, 3 runs (102 to 105 atoms): 22 to 210 s each on 16 vCPUs (AMD EPYC).", "a search for a fragment's poses with the learned potential PET-MAD (87 atoms): 228 s on 16 vCPUs (AMD EPYC).", "a search for a fragment's poses among spectators with the learned potential PET-MAD (105 atoms): 782 s on 16 vCPUs (AMD EPYC).", "r²SCAN+rVV10 single point on a slab in our DFT code, with a search for lower electronic states, 2 runs (102 to 105 atoms): 132 to 142 s each on 16 vCPUs (AMD EPYC).", "optB88-vdW single point on a slab in our DFT code, with a search for lower electronic states, 2 runs (102 to 105 atoms): 37 to 121 s each on 16 vCPUs (AMD EPYC).", "RPBE single point on a slab in our DFT code, with a search for lower electronic states, 2 runs (102 to 105 atoms): 32 to 85 s each on 16 vCPUs (AMD EPYC, Intel Xeon).", "rev-vdW-DF2 force constants of an adsorbate by finite differences in our DFT code (105 atoms): 239 s on 16 vCPUs (AMD EPYC)."]}